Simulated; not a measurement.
{"formula": "Mo12Ga2AlSi", "space_group": "Pmmm", "property": "Bader charges", "method": {"name": "r²SCAN, with Bader's analysis of the density", "program": "our DFT code", "known_error": "In our tests on over 100 crystals, our DFT code's and VASP's mean charges of an element differed by 0.01 e in the median, and by about 0.3 e at most, in perchlorates, where our DFT code's match a calculation with all the electrons."}, "notes": ["Sites are numbered by element in the order of the structure's list, and are given only where an element's atoms differ by 0.05 e or more.", "A Bader charge is not an oxidation state: in a salt it's usually smaller, and in an alloy it also counts how the atoms share the space.", "Our own script averages the atoms' charges, and gives any maximum of the density on a bond between two like atoms of a non-metal or metalloid to those atoms.", "Electrons between the atoms, as in an electride, count as an atom's unless the density has a maximum there."], "structure": {"cell": {"a": 4.928, "b": 4.928, "c": 9.852}, "sites": [["Mo", "2i", 0.2505, 0, 0], ["Mo", "2j", 0.2514, 0, 0.5], ["Mo", "2r", 0, 0.5, 0.1248], ["Mo", "2r", 0, 0.5, 0.3762], ["Mo", "4v", 0.5, 0.251, 0.2523], ["Ga", "2q", 0, 0, 0.2498], ["Al", "1f", 0.5, 0.5, 0], ["Si", "1h", 0.5, 0.5, 0.5]], "relaxed_in": "r²SCAN", "starting_structure": "a calculated one, made by putting other elements into a structure from the Materials Project or the Crystallography Open Database and relaxing it with the learned potential PET-OMat"}, "values": {"mean_charges_e": {"Mo": 0.0, "Ga": -0.29, "Al": 1.16, "Si": -0.64}, "charges_of_unlike_sites_e": {"Mo1": -0.15, "Mo2": 0.15, "Mo3": -0.15, "Mo4": 0.14, "Mo5": 0.01}, "mean_basin_volumes_Å3": {"Mo": 15.8, "Ga": 13.5, "Al": 8.3, "Si": 14.9}}, "ground_state": {"method": "r²SCAN", "program": "our DFT code", "energy_above_hull_meV_per_atom": 2, "magnetic_order": "none"}, "run_times": {"this_property": ["Our DFT code, r²SCAN single point with Bader charges (16 atoms, 392 k-points): 16 s on 16 vCPUs (AMD EPYC)."]}}